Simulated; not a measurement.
{"formula": "BaFeAgP", "space_group": "P4/nmm", "property": "plasma frequency and Fermi velocity", "method": {"name": "r²SCAN", "program": "The DFT code and BoltzTraP2 26.3.1", "known_error": "In our tests on 28 metals, its plasma frequencies missed the measured ones by 13% in the median and were mostly too high, most of all in the magnets Fe and FeSn, at 1.7 and 2.6 times the measured."}, "notes": ["BoltzTraP2 interpolated the bands from 1734 irreducible k-points. The sums over the Fermi surface are at 300 K, without spin–orbit coupling, averaged over magnetic domains. The plasma frequency is Drude's, unscreened. All electrons are taken to have one mean free path λ, which isn't calculated. Correlations that make electrons heavier are left out.", "These are the figures of the magnetic order that is given, and can change much with that order.", "The remaining notes are on the crystal's structure and ground state.", "r²SCAN puts the magnetic metals Cr, Fe and Co too low in energy beside many of their compounds, so one that has been made can seem unstable, most of all where that element is among its competing phases.", "In square sheets of Fe in tetrahedra, r²SCAN gives moments that are too large, and often a gap. Real crystals with such sheets are mostly metals, with smaller moments or, as in FeSe and LiFeAs, no magnetic order.", "r²SCAN can give a metal moments that are too large, or that the real one lacks, and can choose the wrong order."], "caution": "The crystal's structure or ground state is in some doubt; see the notes after the results.", "structure": {"origin_choice": 2, "cell": {"a": 3.916, "c": 11.804}, "sites": [["Ba", "2c", 0.25, 0.25, 0.2526], ["Fe", "2a", 0.75, 0.25, 0], ["Ag", "2b", 0.75, 0.25, 0.5], ["P", "2c", 0.25, 0.25, 0.8945]], "relaxed_in": "r²SCAN", "starting_structure": "a calculated one from the Alexandria database"}, "values": {"plasma_frequency_eV": 2.24, "rms_fermi_velocity_1e5_m_per_s": 3.54, "resistivity_times_mean_free_path_1e-16_ohm_m2": 39.3, "lowest_plasma_frequency_eV": 1.46, "highest_plasma_frequency_eV": 2.54, "resistivity_times_mean_free_path_along_best_axis_1e-16_ohm_m2": 32.7, "resistivity_times_mean_free_path_along_worst_axis_1e-16_ohm_m2": 66.2}, "ground_state": {"method": "r²SCAN", "program": "dft", "energy_above_hull_meV_per_atom": 103, "magnetic_order": "antiferromagnetic"}, "notes_on_the_results": {"notes": ["The plasma frequency is 2.54 eV in the ab plane and 1.46 along c, with a root mean square of 2.24. On their own k-mesh, these sums have 0.35 states per eV and atom at the Fermi level.", "The resistivity times λ is 32.7 × 10⁻¹⁶ Ω m² in the ab plane and 66.2 along c, with a harmonic mean of 39.3.", "The remaining notes are on the crystal's structure and ground state.", "In its magnetic order, a distortion strains the crystal by up to 0.9%, which is averaged out in the structure that is given."]}, "run_times": {"this_property": ["r²SCAN single point with band energies, 13 runs (16 atoms, 243 k-points, spin-polarised): from 29 s (bands at 110 k-points) to 2.0 min (bands at 320 k-points) on 16 vCPUs (AMD EPYC), summing to 16 min.", "BoltzTraP2, band interpolation and Boltzmann transport, 5 runs (16 atoms): from 3 s (14 bands, 49 irreducible k-points) to 17 s (14 bands, 1,734 irreducible k-points) on 4 vCPUs (AMD EPYC), summing to 39 s.", "Together these used 4.3 vCPU-hours."]}}